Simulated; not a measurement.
{"fragment": "SiF3N(CH3)2", "formula": "SiC2H6NF3", "face": "CoSi(100)", "about": "Part of a network of reactions for the thermal atomic layer deposition of CoSi on itself. The slab was cut from the crystal at rev-vdW-DF2's lattice (a = 4.419 Å), and is 7.5 Å thick, with its lowest 50% of atoms held and Co and Si outermost. In rev-vdW-DF2 it had the lowest surface energy, by only 1 to 3%, of 29 endings of 6 low-index faces that aren't polar, each in its smallest cell, at chemical potentials midway between those of the film's equilibria with its two neighbouring solids. In rev-vdW-DF2's tests of this slab with Cl, CO and an adatom, a finer k-mesh than the energies' moved an energy of adsorption by up to 0.008 eV (0.5%), a wider cell (where the site was the same) by 0.005 eV (0.3%), and more held layers by 0.01 eV (0.7%), where the percentages are of those energies' mean size. The clean slab has no moment in rev-vdW-DF2, but r²SCAN+rVV10 has a magnetic state that is 20 meV an atom lower, which isn't used.", "method": "Plane-wave PAW DFT. rev-vdW-DF2 made the structures and vibrations, from starts that learned potentials proposed, and r²SCAN+rVV10, optB88-vdW and RPBE are single points on those structures. optB88-vdW is close kin to rev-vdW-DF2, so their agreement shows little, and RPBE has no dispersion, so it binds large fragments too weakly. A star marks what is adsorbed. Each fragment is alone in its cell on a clean face, where a film that grows is crowded and rough. Energies are electronic, with no zero-point energy unless they say so. The slab is Co48Si48, with its lowest 48 atoms held, in a cell of 1.17 nm² by 25 Å, with a dipole correction. Its k-mesh is 2×2 shifted for structures and 3×3 for energies, which are extrapolated from a Gaussian smearing of 0.2 eV. Each energy had a search for lower electronic states. rev-vdW-DF2's also tested for a magnet, and the other methods have spin only where it found one. Free molecules and solids were relaxed in rev-vdW-DF2 too, in cells and meshes of their own, and each method has one cutoff for them and the slab. Atoms count as bonded within 1.22 times the sum of their covalent radii plus 0.1 Å, and hollows of different stacking aren't told apart. Wavenumbers are with the slab held still, so by the reduced mass the stretch of a bond to one of its atoms is too low, by up to about half where that atom is much the lighter.", "search": "The learned potential PET-MAD relaxed 112 starts, which were made by bringing the free molecule down onto the face, so a form that lies behind a barrier isn't among them. It then tried 96 changes to the lowest. Another learned potential relaxed 144 more starts. DFT relaxed 5 of the proposed structures.", "known_errors": ["Against 9 binding energies of H, O and small molecules on Ru, Rh and Ir, derived from measurements, the mean absolute error was 0.33 eV (29% of the mean size) in rev-vdW-DF2, 0.49 (43%) in r²SCAN+rVV10, 0.33 (29%) in optB88-vdW and 0.29 (25%) in RPBE. In rev-vdW-DF2, all of them were too strong. RPBE's error is mostly that of NH₃ and two alkanes, which it binds too weakly or not at all. In rev-vdW-DF2, 7 differences between them of over 0.2 eV (0.61 on average) were 25% off, and 100% had the right sign. So rev-vdW-DF2 missed our pass mark (0.2 eV and 25%, with differences under 50% off and 85% right in sign). Trends between faces are barely tested. No measured case had a halogen, a precursor or a large ligand, or was on Mo or a compound.", "A random 75 early fragments were searched again, about three times as hard and from another seed. In rev-vdW-DF2 that found a state over 0.1 eV lower (3% of a mean formation energy) in 6 of them, by at most 0.8 eV. The larger ones among them had had about 50 to 65 starts on PET-MAD, where later ones have 112."], "adsorption_energy_eV": {"reaction": "SiF3N(CH3)2(g) → SiF3N(CH3)2*", "rev-vdW-DF2": -0.9, "r²SCAN+rVV10": -1.1, "optB88-vdW": -0.99, "RPBE": 0.24, "range": "1.34 eV, 166% of their mean size (0.20 eV without RPBE)", "signs": "differ, but only by RPBE's"}, "formation_energy_eV": {"reaction": "2 CH4(g) + NH3(g) + SiH4(g) + 3 HF(g) → SiF3N(CH3)2* + 6 H2(g)", "rev-vdW-DF2": -3.48, "r²SCAN+rVV10": -3.75, "optB88-vdW": -3.78, "RPBE": -1.41, "range": "2.37 eV, 76% of their mean size (0.30 eV without RPBE)", "signs": "agree"}, "desorption": {"about": "Whole, by detailed balance with an ideal gas, assuming that every collision sticks with no barrier, on 15 sites a nm². It may react sooner. The adsorbate's atoms vibrate harmonically on a rigid slab, with imaginary modes and those under 50 cm⁻¹ raised to that, which understates the entropy of what is loosely bound.", "°C": [200, 300, 400], "rev-vdW-DF2_zero_point_change_on_adsorbing_eV": 0.04, "free_energy_of_adsorption_at_10_Pa_eV": {"rev-vdW-DF2": [0.5, 0.78, 1.05], "r²SCAN+rVV10": [0.31, 0.59, 0.86], "optB88-vdW": [0.41, 0.69, 0.96]}, "log10_rate_constant_per_s": {"rev-vdW-DF2": [9.2, 10.7, 11.7], "r²SCAN+rVV10": [7.1, 9.0, 10.2], "optB88-vdW": [8.2, 9.9, 11.0], "range": [2.1, 1.7, 1.5]}, "unbound_at_this_structure_or_too_weakly_bound_for_a_rate_in": ["RPBE"]}, "in_rev-vdW-DF2": {"bonded": "N to 1 Co", "bonds_to_the_slab_Å": {"N5–Co(s)": [2.17]}, "own_bonds_Å": {"C1–N5": 1.5, "N5–C6": 1.5, "N5–Si10": 1.75, "Si10–F11": 1.58, "Si10–F12": 1.59, "Si10–F13": 1.58}, "bader_charge_e": -0.0, "bader_charges_e": {"C1": 0.26, "N5": -1.39, "C6": 0.27, "Si10": 3.24, "F11": -0.86, "F12": -0.84, "F13": -0.86}, "work_function_eV": {"clean": 4.79, "with_it": 4.31}, "d_band_centre_of_the_bonded_atoms_when_clean_eV": -1.05, "largest_move_of_a_slab_atom_Å": 0.22, "wavenumbers_cm-1": "18 48 54 78 83 140 166 218 227 259 260 286 290 318 376 404 462 658 828 896 924 964 986 1080 1092 1146 1216 1389 1416 1418 1432 1438 1450 2918 2922 2989 2999 3024 3033", "poses_and_their_eV_above_it_on_the_structures_mesh": [["N to 1 Co", 0.0], ["N to 1 Co", 0.05], ["no bond to the slab", 0.28], ["no bond to the slab", 0.29]], "structure_Å": "C1 0.00 0.00 2.73; H2 0.09 0.12 3.82; H3 0.61 0.77 2.23; H4 0.38 -0.98 2.42; N5 -1.42 0.17 2.29; C6 -1.87 1.52 2.75; H7 -1.69 1.64 3.83; H8 -1.30 2.28 2.20; H9 -2.94 1.67 2.53; Si10 -2.42 -1.06 3.05; F11 -1.90 -2.52 2.77; F12 -2.33 -0.86 4.63; F13 -3.95 -0.91 2.68; Co(s) -1.63 -0.09 0.14"}, "run_times": ["a search for a fragment's poses with the learned potential PET-MAD (109 atoms): 1,123 s on 16 vCPUs (AMD EPYC).", "relaxations with a learned potential, and not DFT (109 atoms): 16 s on one shared H100.", "rev-vdW-DF2 relaxation of a slab, 6 runs (96 to 109 atoms): 26 to 743 s each on 16 vCPUs (AMD EPYC, Intel Xeon).", "rev-vdW-DF2 single point on a slab, with a search for lower electronic states, 3 runs (96 to 109 atoms): 18 to 883 s each on 16 vCPUs (AMD EPYC, Intel Xeon).", "r²SCAN+rVV10 single point on a slab, with a search for lower electronic states, 2 runs (96 to 109 atoms): 157 to 173 s each on 16 vCPUs (AMD EPYC).", "optB88-vdW single point on a slab, with a search for lower electronic states, 2 runs (96 to 109 atoms): 42 to 182 s each on 16 vCPUs (AMD EPYC, Intel Xeon).", "RPBE single point on a slab, with a search for lower electronic states, 2 runs (96 to 109 atoms): 36 to 47 s each on 16 vCPUs (AMD EPYC).", "rev-vdW-DF2 force constants of an adsorbate by finite differences in the DFT code, 3 runs (109 atoms): 459 to 1,450 s each on 16 vCPUs (AMD EPYC, Intel Xeon)."]}